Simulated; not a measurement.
{"formula": "Y3InS6", "space_group": "Cmc2_1", "property": "refractive index and optical absorption", "method": {"name": "r²SCAN by independent particles, moved to HSE06's gap, without excitons, local fields, phonons or spin–orbit coupling", "program": "dft", "known_error": "In our tests on 54 crystals with direct gaps over 1.2 eV, it missed the refractive index measured below the gap by 3% on average, while Abbe numbers were about a quarter too high, and absorption near the edge was often only half the measured."}, "notes": ["The onsets share the error of HSE06's gap. In our tests on 150 semiconductors to which it gave 1 to 4 eV, HSE06 missed the measured gap by 0.3 eV on average, and was up to about 1 eV too narrow in ionic ones.", "Coordinates of k are in the reciprocal axes of the conventional cell.", "The remaining notes are on the crystal's structure and ground state.", "The gap in r²SCAN is typically 20 to 30% too narrow, by our tests."], "values": {"refractive_index_at_long_wavelengths": 2.43, "electronic_permittivity": 5.9, "refractive_index_at_589_nm": 2.56, "refractive_index_at_589_nm_by_polarisation": {"along a": 2.56, "along b": 2.52, "along c": 2.61}, "birefringence_at_long_wavelengths": 0.083, "birefringence_at_589_nm": 0.098, "abbe_number": 14, "onset_of_direct_absorption_at_1_per_μm_eV": 3.34, "onset_above_band_gap_eV": 0.31, "onset_of_direct_absorption_at_10_per_μm_eV": 3.86, "direct_absorption_at_589_nm_per_μm": 0, "efficiency_of_an_ideal_solar_cell_0.5_μm_thick_by_direct_absorption_percent": 2.0}, "structure": {"cell": {"a": 10.72, "b": 13.388, "c": 6.594}, "sites": [["Y", "4a", 0, 0.096, 0], ["Y", "8b", 0.1865, 0.4009, 0.0863], ["In", "4a", 0, 0.2986, 0.6129], ["S", "4a", 0, 0.2806, 0.2464], ["S", "4a", 0, 0.466, 0.7821], ["S", "8b", 0.1627, 0.031, 0.2912], ["S", "8b", 0.1719, 0.2279, 0.8167]], "relaxed_in": "r²SCAN", "starting_structure": "a calculated one from the Alexandria database"}, "ground_state": {"method": "r²SCAN", "program": "dft", "energy_above_hull_meV_per_atom": 13, "magnetic_order": "none"}, "notes_on_the_results": {"notes": ["Every transition is moved up by 0.58 eV, which makes the least direct gap 3.17 eV, as in HSE06. The band gap in HSE06 is 3.02 eV, and without phonons nothing is absorbed between the two.", "The transition across r²SCAN's least direct gap, at the zone-boundary point k = (0, 1, 0), is forbidden or nearly so: its Kane energy 2|p|²/m is under 0.01 eV. The first transition at that point whose mean Kane energy is 1 eV or more lies 0.68 eV higher.", "Some polarisation reaches 1 per μm at 3.31 eV, and at 3.47 eV all of them do, a spread of 0.16 eV. By axis, it is first reached at 3.31 eV along a, 3.35 eV along b and 3.47 eV along c.", "Up to 10 eV, the mean ε₂, smoothed by 0.1 eV, has a peak of 9.9 at 6.7 eV.", "Sunlight (AM1.5G) offers 1.7 mA/cm² above the band gap of 3.02 eV, of which a film 500 nm thick on a mirror, with no reflection at its front, absorbs 0.8 by direct transitions. With only the radiative loss of a perfect absorber with that gap, a film's efficiency would be 2.0%."]}, "run_times": {"this_property": ["HSE06 single point with band energies (20 atoms, 36 k-points, bands at 5 k-points): 37 s on 32 vCPUs (AMD EPYC).", "r²SCAN single point with independent-particle optics (20 atoms, 48 k-points, 12-point k-mesh for the optics, 200 bands, k·p interpolation between the k-points): 1.9 min on 4 vCPUs (AMD EPYC).", "r²SCAN single point with independent-particle optics (20 atoms, 48 k-points, 1 k-point for the optics, 69 empty bands): 44 s on 4 vCPUs (AMD EPYC).", "Together these used 30 vCPU-minutes."]}}